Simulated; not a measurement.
{"material": "amorphous Al₅₅Si₄₅ oxynitride with 33% N", "family": "silicate, aluminate and oxynitride glasses", "design": {"Al": 55, "Mg": 0, "Sr": 0, "La": 0, "Y": 0, "Sc": 0, "Ta": 0, "Ti": 0, "nitrogen": 33}, "nominal_atomic_percent": {"Al": 22.17, "Si": 18.14, "O": 39.99, "N": 19.7}, "method": "A learned potential (a NEP fitted to r²SCAN) cooled 16 melts of about 401 atoms from 3749 K at 7 K/ps in LAMMPS. Anions were kept from pairing in the melts, and any percentage of N in the name is of the anions. The densities and neighbours are the potential's, at 300 K, over the 16 that stayed amorphous. The mean coordination counts the anions around a cation, which lie within 2.4 Å of Al and 2.1 Å of Si, or 0.1 Å more for nitrogen. The neighbours are counted in the same way. The rest are means over small cells, which the potential quenched faster. r²SCAN in the DFT code relaxed the atoms without spin, in a cell whose volume the potential had set, and HSE06 was run on the result. A gap lies between a cell's highest filled and lowest empty levels at Γ, so tail and defect states count. The formation energy is from the elements' crystals and O₂ and N₂ molecules, with no correction. The quench is many orders of magnitude faster than any real melt's, and the glass has no hydrogen or pores, so a deposited film may be denser or lighter. This composition may crystallise, unmix or lose nitrogen when it is really melted.", "check_against_measurements": {"summary": "This method's density was compared with 56 measurements on bulk silicate, aluminate and oxynitride glasses, of which 23 were new after the potential's last refit. It was 4% low on average and 11% low at worst, in the only glass with Ta, and a change between two glasses was off by 3.7% (root mean square). Only one glass had Ti, and every one with nitrogen also had Mg, Sr, Sc, Y or La. The number density is the same quantity over the known mean mass, so it has the same errors. No deposited film was compared, and nor was any gap, formation energy or coordination number.", "properties": {"density": {"bar": "met", "least_change_taken_as_resolved": "8%"}, "number density": {"bar": "met", "least_change_taken_as_resolved": "8%"}}}, "density_g_per_cm3": {"mean": 2.81, "standard_error": 0.013}, "atoms_per_nm3": {"mean": 83.633, "standard_error": 0.385}, "mean_coordination": {"mean": 4.151, "standard_error": 0.009}, "formation_energy_ev_per_atom": {"mean": -2.33, "standard_error": 0.009}, "r2scan_gap_ev": {"mean": 3.384, "standard_error": 0.135}, "hse06_gap_ev": {"mean": 4.289, "standard_error": 0.134}, "each_glass_density_g_per_cm3": [2.812, 2.743, 2.894, 2.881, 2.769, 2.81, 2.819, 2.716, 2.782, 2.827, 2.813, 2.809, 2.904, 2.806, 2.755, 2.818], "neighbours": {"Al": {"O": {"number": 2.965, "distance_angstrom": 1.83}, "N": {"number": 1.308, "distance_angstrom": 1.899}}, "Si": {"O": {"number": 2.067, "distance_angstrom": 1.653}, "N": {"number": 1.935, "distance_angstrom": 1.728}}}, "small_cells": {"asked": 6, "relaxed": 6, "with_hse06": 6, "whose_relaxation_ended_early": 0, "with_crystalline_order": 0}, "run_times": ["a learned potential's quench at 7 K/ps in LAMMPS, 4 melts to a run, 4 runs (399 to 402 atoms): 4,007 to 4,403 s each on 4 vCPUs (AMD EPYC).", "a learned potential's quench of 6 small cells in LAMMPS (82 atoms): 211 s on 4 vCPUs (AMD EPYC).", "r²SCAN relaxation, 6 runs (79 to 82 atoms): 27 to 57 s each on 16 vCPUs (Intel Xeon).", "r²SCAN single point, 6 runs (79 to 82 atoms): 7 to 25 s each on 16 vCPUs (Intel Xeon).", "HSE06 single point, 6 runs (79 to 82 atoms): 21 to 45 s each on 16 vCPUs (Intel Xeon)."]}